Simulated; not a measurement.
{"formula": "La6Si2Sb", "space_group": "Immm", "property": "Mössbauer parameters", "of": {"nucleus": "121Sb"}, "method": {"name": "r²SCAN", "program": "dft", "known_error": "In our tests its isomer shifts missed 16 measured ones by 0.5 mm/s on average, and its quadrupole couplings missed 83 measured ones of various elements, three of them Sb's, by 10% in the median."}, "notes": ["The parameters are for atoms at rest. Velocities are for the γ ray of 37.13 keV. The coupling is eQVzz, for the ground level's tabulated quadrupole moment Q of −543 mb (Stone, IAEA, INDC(NDS)-0833, 2021). A site's number counts its element's sites in the structure's order.", "The hyperfine field rests on the calculated magnetic order, leaves out its orbital and dipolar parts, and isn't given as a value. At Sb in Pd₂MnSb it was 15% too large (Phys. Rev. C 13, OSTI 7362589).", "The isomer shift is against InSb, from the density at the nucleus by a straight line that is fitted to the measured shifts of 16 sites. In our tests that line put InSb itself at +0.47 mm/s, and not at zero. How well it ranks similar crystals hasn't been tested.", "Spin–orbit coupling is left out, which can move the gradients at and beside Sb. In our tests it moved some heavy elements' by next to nothing, and Bi's in Bi₂Se₃ by over half.", "The gradients are those of the magnetic state, whose order, uneven filling of the orbitals or slight distortion can give a site a gradient or an asymmetry that the structure's symmetry forbids."], "caution": "Some of these results are doubtful; see the notes after them.", "structure": {"cell": {"a": 9.828, "b": 10.243, "c": 11.023}, "sites": [["La", "8l", 0, 0.293, 0.2382], ["La", "8m", 0.2095, 0, 0.1823], ["La", "8n", 0.2772, 0.3073, 0], ["Si", "4g", 0, 0.118, 0], ["Si", "4i", 0, 0, 0.3907], ["Sb", "2b", 0, 0.5, 0.5], ["Sb", "2d", 0.5, 0, 0.5]], "relaxed_in": "r²SCAN", "starting_structure": "a calculated one from the Alexandria database"}, "values": {"sites": {"Sb1": {"isomer_shift_mm_per_s": 1.29, "quadrupole_coupling_mm_per_s": -4.0, "Vzz_1e21_V_per_m2": 9.13, "asymmetry": 0.05, "Vzz_axis": "along b", "contact_hyperfine_field_T": null}, "Sb2": {"isomer_shift_mm_per_s": 1.06, "quadrupole_coupling_mm_per_s": 3.08, "Vzz_1e21_V_per_m2": -7.02, "asymmetry": 0.73, "Vzz_axis": "along b", "contact_hyperfine_field_T": null}}, "mean_isomer_shift_mm_per_s": 1.17}, "ground_state": {"method": "r²SCAN", "program": "dft", "energy_above_hull_meV_per_atom": 51, "magnetic_order": "ferromagnetic", "kind_of_order_is_decided_in_this_method": false}, "notes_on_the_results": {"notes": ["At Sb1 the calculation gives a contact hyperfine field of −4.0 T, counted as positive along the crystal's net spin moment.", "At Sb2, a coarser mesh of k-points changes the quadrupole coupling by 0.28 mm/s.", "At Sb2 the calculation gives a contact hyperfine field of +5.8 T, counted as positive along the crystal's net spin moment.", "By Löwdin's projections, Sb1's valence shell holds 1.55 s and 3.78 p electrons, of which the p orbital along the axis of Vzz holds 1.23 electrons, and the two across it 1.27 each on average; Sb2's valence shell holds 1.53 s and 3.70 p electrons, of which the p orbital along the axis of Vzz holds 1.23 electrons, and the two across it 1.24 each on average. These counts move charge from anions to cations, so they compare only between sites with like neighbours, and to about 0.03 electron. In our tests an imbalance of under 0.2 electron followed the gradient poorly. In a few test crystals an s electron was worth about −19 mm/s of shift, and a p electron +1.", "The remaining notes are on the crystal's structure and ground state.", "The magnetic order is undecided, since the lowest states are too close to rank with confidence. DFT often gives a metal weak moments that the real one lacks, so this one's may not be real."]}, "run_times": {"this_property": ["r²SCAN single point with electric field gradients, 2 runs (18 atoms, spin-polarised): 2.1 min (192 k-points) and 34 min (7×7×7 k-mesh) on 16 vCPUs (AMD EPYC).", "r²SCAN single point, 2 runs (18 atoms, 192 k-points, spin-polarised): 89 s to 2.6 min each on 16 vCPUs (AMD EPYC).", "Together these used 11 vCPU-hours."]}}